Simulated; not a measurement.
{"material": "amorphous Lu₀.₈Sc₀.₂O₁.₅ on GaN", "family": "amorphous insulators on GaN and silicon carbide", "design": {"channel": "GaN", "host": "Lu", "guest": "Sc", "share": 0.2, "nitrogen": 0}, "what": "one cell of amorphous Lu₀.₈Sc₀.₂O₁.₅", "formula": "Lu32Sc8O60", "method": "Quenched from the melt with the learned potential PET-MAD, which also gave the vibrations, and relaxed with its cell in r²SCAN (our DFT code). The gap with vibrations is from one snapshot, so its difference from the gap at rest is noisy. A gap is at Γ. It passes over one filled level for every 20 anions, and up to as many empty ones that are spread over fewer than ten atoms. The optical permittivity is from r²SCAN in VASP.", "check_against_measurements": {"summary": "Barriers for holes were compared with 18 photoemission values from three groups, mostly of simple oxides on GaN. A change of insulator within one group's values was 0.63 eV off, against 1.03 eV for predicting no change, but among the metal oxides alone it was hardly better than predicting no change. Barriers for electrons failed the same check (1.6 eV off, no better than no change), and oxynitrides, the interface's own dipole and the other properties are unchecked.", "properties": {"barrier for holes": {"bar": "missed, with an error in a change of 0.63 eV, where 0.5 was allowed and predicting no change gives 1.03", "least_change_taken_as_resolved": "0.65 eV"}}, "failed": {"barrier for electrons": "an error in a change of 1.63 eV, against a bar of 0.50 and 1.60 for predicting no change"}}, "known_limit": "Against 12 measured cases on GaN and SiC, ten of this method's conduction edges were within about 0.8 eV, as often high as low. MgO's was about 3 eV too low, and that of an oxide of Al and Ti 1.5 eV too high. So a change in the barrier for electrons between insulators was no better than predicting none.", "caveats": ["By our own rule, a cell is partly crystallised if its cations' strongest Bragg peak is over half a perfect crystal's. Glassy ones have 0.15 to 0.4 of it, and some lie between.", "The hybrid's gaps of these glasses can miss those of real films by about 2 eV either way. Silica's is 9.9 eV against a measured 8.9 (Afanas'ev and Stesmans, 2000), and MgO's barriers on GaN are 2.3 eV for holes and 0.1 for electrons, against a measured 1.2 and 2.8 (Supardan and colleagues, 2019)."], "quench_ps": 14.1, "partly_crystallised": false, "density_g_cm3": 7.935, "optical_permittivity_zz": 3.641, "gap_ev": {"r2scan": 3.706, "hse06": 4.818, "dielectric_dependent_pbe0": 5.779, "dielectric_dependent_pbe0_with_vibrations": 5.814}, "cations": {"Lu": {"anions_around": 5.938, "median_bond_angstrom": 2.216}, "Sc": {"anions_around": 5.125, "median_bond_angstrom": 2.057}}, "largest_force_left_ev_angstrom": 0.031, "structure_from_learned_potential": {"lattice_angstrom": [[11.296, 0.0, 0.0], [0.0, 11.296, 0.0], [0.0, 0.0, 11.296]], "sites_fractional": [["Sc", 0.7217, 0.6717, 0.3794], ["Sc", 0.6568, 0.5686, 0.8982], ["O", 0.5288, 0.2456, 0.6871], ["Lu", 0.2299, 0.8392, 0.0893], ["Lu", 0.1902, 0.3247, 0.894], ["O", 0.1866, 0.3712, 0.0923], ["Lu", 0.9869, 0.322, 0.1343], ["Lu", 0.4686, 0.0424, 0.089], ["O", 0.215, 0.6738, 0.9971], ["O", 0.8977, 0.9063, 0.6448], ["Lu", 0.1896, 0.7521, 0.3761], ["O", 0.9072, 0.611, 0.6788], ["Sc", 0.9311, 0.5007, 0.8237], ["Lu", 0.5542, 0.5156, 0.1638], ["O", 0.1006, 0.4301, 0.5321], ["O", 0.1, 0.4467, 0.781], ["O", 0.2331, 0.5636, 0.3323], ["Sc", 0.4053, 0.5654, 0.3897], ["O", 0.3486, 0.4178, 0.8425], ["O", 0.593, 0.182, 0.1156], ["Lu", 0.5058, 0.2303, 0.2983], ["Lu", 0.7318, 0.2355, 0.6891], ["Sc", 0.5039, 0.3464, 0.5472], ["O", 0.0933, 0.9159, 0.4181], ["O", 0.5907, 0.934, 0.1866], ["O", 0.8817, 0.4024, 0.991], ["O", 0.6397, 0.6345, 0.5315], ["O", 0.667, 0.8973, 0.9217], ["Lu", 0.2183, 0.1799, 0.1186], ["O", 0.5068, 0.4142, 0.3358], ["Lu", 0.7869, 0.953, 0.7893], ["O", 0.8314, 0.6176, 0.918], ["Lu", 0.2164, 0.5389, 0.6425], ["O", 0.7332, 0.423, 0.1889], ["Lu", 0.5013, 0.8681, 0.8416], ["Lu", 0.7735, 0.9816, 0.5033], ["Lu", 0.9683, 0.747, 0.5689], ["Sc", 0.9821, 0.1554, 0.3974], ["O", 0.3825, 0.5458, 0.1082], ["Lu", 0.842, 0.5639, 0.1046], ["O", 0.3488, 0.1858, 0.964], ["O", 0.6847, 0.3491, 0.5317], ["Lu", 0.4954, 0.0544, 0.592], ["Lu", 0.4742, 0.8511, 0.3635], ["Lu", 0.3612, 0.5913, 0.919], ["Lu", 0.5044, 0.6367, 0.6615], ["O", 0.3648, 0.1206, 0.2264], ["O", 0.3237, 0.6628, 0.7397], ["O", 0.597, 0.9675, 0.4467], ["O", 0.4396, 0.2015, 0.4698], ["O", 0.1572, 0.0024, 0.0307], ["O", 0.6824, 0.2273, 0.873], ["O", 0.371, 0.722, 0.4657], ["O", 0.0062, 0.5069, 0.1866], ["O", 0.8494, 0.1837, 0.1059], ["O", 0.0083, 0.6841, 0.3964], ["O", 0.4163, 0.0229, 0.7633], ["Lu", 0.9439, 0.8409, 0.2873], ["Lu", 0.0373, 0.2986, 0.6415], ["O", 0.118, 0.1456, 0.5146], ["O", 0.6258, 0.4997, 0.7357], ["Lu", 0.9709, 0.0549, 0.017], ["O", 0.5479, 0.6683, 0.3029], ["O", 0.1744, 0.9263, 0.7323], ["O", 0.823, 0.522, 0.4172], ["O", 0.1478, 0.1871, 0.7627], ["Sc", 0.7581, 0.3579, 0.3579], ["Sc", 0.7252, 0.2968, 0.0269], ["O", 0.8699, 0.0254, 0.3455], ["O", 0.1017, 0.1487, 0.2599], ["O", 0.586, 0.4215, 0.9843], ["O", 0.3129, 0.8763, 0.2618], ["O", 0.0682, 0.2136, 0.9997], ["O", 0.9316, 0.0483, 0.8378], ["O", 0.1557, 0.7057, 0.5751], ["O", 0.4959, 0.8264, 0.6611], ["O", 0.9326, 0.3173, 0.3364], ["O", 0.6844, 0.198, 0.3404], ["Lu", 0.7627, 0.5115, 0.6039], ["Lu", 0.2995, 0.8263, 0.6302], ["O", 0.3949, 0.4932, 0.5596], ["O", 0.8174, 0.8062, 0.4445], ["O", 0.8565, 0.9323, 0.1189], ["O", 0.6855, 0.0468, 0.6679], ["Lu", 0.1931, 0.5549, 0.1454], ["O", 0.3791, 0.9137, 0.9796], ["Lu", 0.7397, 0.0726, 0.2118], ["Lu", 0.2587, 0.042, 0.8563], ["Lu", 0.0409, 0.0367, 0.6679], ["Lu", 0.0159, 0.5011, 0.3797], ["O", 0.5226, 0.6775, 0.8618], ["O", 0.3524, 0.9598, 0.4988], ["O", 0.8112, 0.7153, 0.2202], ["O", 0.6555, 0.637, 0.067], ["Lu", 0.7041, 0.8169, 0.0918], ["O", 0.101, 0.7635, 0.2005], ["O", 0.8955, 0.1611, 0.5757], ["Lu", 0.4935, 0.2917, 0.8679], ["Lu", 0.2316, 0.0469, 0.3866], ["O", 0.87, 0.3729, 0.7129]]}, "structure_after_r2scan": {"lattice_angstrom": [[11.208, -0.176, 0.114], [-0.176, 11.382, 0.211], [0.114, 0.211, 11.356]], "sites_fractional": [["Sc", 0.7288, 0.6674, 0.3795], ["Sc", 0.6546, 0.5721, 0.9009], ["O", 0.5192, 0.2358, 0.6858], ["Lu", 0.2301, 0.8414, 0.0818], ["Lu", 0.1896, 0.3275, 0.8883], ["O", 0.1884, 0.3773, 0.0856], ["Lu", 0.9892, 0.3218, 0.1379], ["Lu", 0.463, 0.0102, 0.1193], ["O", 0.2129, 0.6791, 0.9954], ["O", 0.9019, 0.903, 0.6439], ["Lu", 0.1976, 0.7602, 0.3791], ["O", 0.901, 0.6038, 0.6779], ["Sc", 0.9252, 0.4918, 0.8246], ["Lu", 0.5527, 0.5173, 0.1672], ["O", 0.0993, 0.4368, 0.5309], ["O", 0.0947, 0.4472, 0.7759], ["O", 0.232, 0.5685, 0.3324], ["Sc", 0.4025, 0.5623, 0.3928], ["O", 0.3471, 0.4319, 0.8337], ["O", 0.5888, 0.1642, 0.1252], ["Lu", 0.5056, 0.2301, 0.2936], ["Lu", 0.7253, 0.2265, 0.6901], ["Sc", 0.4917, 0.3373, 0.544], ["O", 0.1069, 0.9263, 0.3956], ["O", 0.6037, 0.9195, 0.1995], ["O", 0.8803, 0.4012, 0.9934], ["O", 0.6428, 0.6327, 0.5339], ["O", 0.6701, 0.8894, 0.9267], ["Lu", 0.2221, 0.1851, 0.1131], ["O", 0.4983, 0.41, 0.3382], ["Lu", 0.7892, 0.9403, 0.7889], ["O", 0.832, 0.6139, 0.9136], ["Lu", 0.214, 0.5451, 0.6412], ["O", 0.7288, 0.4217, 0.1926], ["Lu", 0.5067, 0.8703, 0.8374], ["Lu", 0.7773, 0.9762, 0.5062], ["Lu", 0.9664, 0.7437, 0.5722], ["Sc", 0.9842, 0.1621, 0.3989], ["O", 0.3853, 0.5516, 0.1037], ["Lu", 0.8436, 0.561, 0.102], ["O", 0.3398, 0.2025, 0.9437], ["O", 0.6753, 0.3447, 0.5345], ["Lu", 0.4966, 0.0459, 0.5831], ["Lu", 0.4854, 0.8423, 0.366], ["Lu", 0.357, 0.5956, 0.9167], ["Lu", 0.502, 0.6371, 0.6594], ["O", 0.3575, 0.1219, 0.2306], ["O", 0.3201, 0.6679, 0.7387], ["O", 0.6033, 0.969, 0.4419], ["O", 0.428, 0.1912, 0.4654], ["O", 0.1564, 0.0073, 0.0291], ["O", 0.6761, 0.2363, 0.8738], ["O", 0.3751, 0.7139, 0.4701], ["O", 0.0075, 0.5073, 0.1858], ["O", 0.8464, 0.1827, 0.1072], ["O", 0.0129, 0.6884, 0.4011], ["O", 0.3979, 0.9981, 0.7408], ["Lu", 0.9529, 0.8458, 0.2874], ["Lu", 0.0324, 0.3022, 0.6411], ["O", 0.1189, 0.1501, 0.5177], ["O", 0.6163, 0.4949, 0.7447], ["Lu", 0.9675, 0.0605, 0.0136], ["O", 0.5535, 0.661, 0.3061], ["O", 0.1658, 0.9298, 0.739], ["O", 0.8224, 0.5195, 0.421], ["O", 0.1424, 0.1906, 0.7617], ["Sc", 0.7568, 0.3572, 0.3609], ["Sc", 0.7195, 0.2923, 0.0297], ["O", 0.8751, 0.0301, 0.3506], ["O", 0.1051, 0.17, 0.2613], ["O", 0.5852, 0.4218, 0.992], ["O", 0.3506, 0.8717, 0.2319], ["O", 0.0671, 0.2181, 0.0017], ["O", 0.9234, 0.0492, 0.8368], ["O", 0.155, 0.717, 0.5779], ["O", 0.5053, 0.8257, 0.6561], ["O", 0.9308, 0.3209, 0.339], ["O", 0.6817, 0.1986, 0.3432], ["Lu", 0.7557, 0.5038, 0.6072], ["Lu", 0.2987, 0.8358, 0.6412], ["O", 0.3917, 0.4874, 0.5624], ["O", 0.8205, 0.8065, 0.4426], ["O", 0.8634, 0.9347, 0.127], ["O", 0.6811, 0.0358, 0.6743], ["Lu", 0.1964, 0.5578, 0.1464], ["O", 0.385, 0.9265, 0.9732], ["Lu", 0.7384, 0.0699, 0.2223], ["Lu", 0.2618, 0.0484, 0.8537], ["Lu", 0.0407, 0.0412, 0.6726], ["Lu", 0.0166, 0.5071, 0.3782], ["O", 0.5223, 0.6816, 0.8599], ["O", 0.3524, 0.9486, 0.4857], ["O", 0.8222, 0.7095, 0.2197], ["O", 0.6602, 0.6377, 0.0671], ["Lu", 0.7137, 0.8148, 0.0974], ["O", 0.1115, 0.7662, 0.2051], ["O", 0.892, 0.1619, 0.5772], ["Lu", 0.4939, 0.3115, 0.8592], ["Lu", 0.2395, 0.0686, 0.3947], ["O", 0.8632, 0.3669, 0.7135]]}, "run_times": ["r²SCAN and HSE06 on the channel's crystal in our DFT code (4 atoms): 11 s on 16 vCPUs (Intel Xeon).", "melt, quench and vibrations of the glass with PET-MAD, 6 runs (100 atoms): 2,195 to 3,966 s each on 4 vCPUs (AMD EPYC).", "r²SCAN relaxation of the glass in our DFT code, 6 runs (100 atoms): 201 to 616 s each on 16 vCPUs (AMD EPYC, Intel Xeon).", "levels of the glass in our DFT code, once with HSE06 and twice with dielectric-dependent PBE0, 6 runs (100 atoms): 675 to 823 s each on 16 vCPUs (Intel Xeon).", "melt and quench of the insulator on the channel with PET-MAD, 10 runs (277 atoms): 797 to 1,746 s each on 16 vCPUs (AMD EPYC, Intel Xeon).", "r²SCAN relaxation of the stack in our DFT code, 10 runs (367 atoms): 353 to 829 s each on 16 vCPUs (AMD EPYC, Intel Xeon)."]}